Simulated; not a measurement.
{"formula": "K2BaYF8", "space_group": "I-4m2", "property": "band gap", "method": {"name": "HSE06, without phonons or spin–orbit coupling", "program": "dft", "known_error": "We have no test on such magnets, and in our tests on 44 magnetic insulators of 3d metals HSE06 missed the measured gap by 0.7 eV on average."}, "notes": ["Coordinates of k are in the reciprocal axes of the conventional cell.", "The remaining notes are on the crystal's structure and ground state.", "r²SCAN can give a metal moments that are too large, or that the real one lacks, and can choose the wrong order."], "caution": "The crystal's structure or ground state is in some doubt; see the notes after the results.", "values": {"band_gap_eV": 0.32, "gap_type": "direct", "valence_top_at": "zone-boundary point k = (0, 0, 1)", "conduction_bottom_at": "zone-boundary point k = (0, 0, 1)", "least_direct_gap_eV": 0.32, "sizes_of_the_largest_moments_within_atomic_spheres_μB": {"F": 0.13}}, "structure": {"cell": {"a": 6.036, "c": 11.531}, "sites": [["K", "2a", 0, 0, 0], ["K", "2c", 0, 0.5, 0.25], ["Ba", "2b", 0, 0, 0.5], ["Y", "2d", 0, 0.5, 0.75], ["F", "16j", 0.2184, 0.2778, 0.6371]], "relaxed_in": "r²SCAN", "starting_structure": "a calculated one from the Alexandria database"}, "ground_state": {"method": "r²SCAN", "program": "dft", "energy_above_hull_meV_per_atom": 76, "band_gap_eV": 0.0, "magnetic_order": "ferromagnetic", "kind_of_order_is_decided_in_this_method": false}, "notes_on_the_results": {"notes": ["Both edges belong to the minority spin.", "The remaining notes are on the crystal's structure and ground state.", "The magnetic order is undecided, since a rougher run with opposed spins, which are slight within the atomic spheres, ended near or below parallel spins and wasn't followed up.", "The ground state's Fermi level lies about 0.2 eV below a gap of about 7.3 eV, with 1 hole between them for every 12 atoms. The crystal's carriers and moments are those of holes in its anions' p bands. A functional without exact exchange spreads such holes too far, and so can a hybrid on the same symmetric structure. A real crystal would probably trap them, on single anions or in bonds between two, and not be a magnetic metal."]}, "run_times": {"this_property": ["HSE06 single point with band energies, 2 runs (12 atoms, 75 k-points, spin-polarised): 56 s (bands at 3 k-points) and 60 s (bands at 6 k-points) on 16 vCPUs (Intel Xeon)."]}}